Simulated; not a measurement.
{"formula": "Mn2PtGa", "space_group": "P4/mmm", "property": "altermagnetism and spin splitting", "method": {"name": "r²SCAN", "program": "dft", "known_error": "Its classing of a given order agreed with a second analysis for all 137 antiferromagnets in our tests, so it is as sure as the calculated order and structure."}, "notes": ["The values leave out spin–orbit coupling.", "The remaining notes are on the crystal's structure and ground state.", "r²SCAN can give a metal moments that are too large, or that the real one lacks, and can choose the wrong order.", "r²SCAN's large moments on Mn made several metals' volumes over 5% too large in our tests."], "caution": "The crystal's structure or ground state is in some doubt; see the notes after the results.", "structure": {"cell": {"a": 3.886, "c": 3.854}, "sites": [["Mn", "2e", 0, 0.5, 0.5], ["Pt", "1a", 0, 0, 0], ["Ga", "1c", 0.5, 0.5, 0]], "relaxed_in": "r²SCAN", "starting_structure": "a calculated one from the Alexandria database"}, "values": {"is_altermagnet": false, "largest_spin_moment_within_a_sphere_μB": 3.84, "best_other_order_less_best_altermagnet_meV_per_magnetic_atom": -195}, "ground_state": {"method": "r²SCAN", "program": "dft", "energy_above_hull_meV_per_atom": 0, "magnetic_order": "antiferromagnetic"}, "notes_on_the_results": {"notes": ["In the calculated order, spins are opposed in half of the Mn–Mn pairs at 2.75 Å and in none at 3.85 Å. The real crystal's pattern can be another.", "It isn't an altermagnet, since a translation takes one spin's atoms to the other's, which makes the two spins' bands the same at every k-point. Of the orders that were searched, the best altermagnet lies 195 meV per Mn higher. That compares the best order of each sort on the structure and k-points of the search's rougher runs, and so leaves out what each gains by relaxing.", "The remaining notes are on the crystal's structure and ground state.", "In its magnetic order, a distortion shifts atoms by up to 0.02 Å, which is averaged out in the structure that is given."]}}